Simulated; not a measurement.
{"subject": "Diffusion of one Na adatom on Os(0001)", "series": ["Adatoms on Os(0001), in which the adatom changes", "Na adatoms on metals' close-packed faces, in which the substrate's metal changes"], "substrate": "The cell has Os₆₄ and one adatom, in 10.92 × 10.92 Å at 60°, and is 22.0 Å high. It was cut from the hcp crystal (a = 2.731 Å in r²SCAN+rVV10, and r²SCAN+rVV10's c/a of 1.578), with close-packed rows along x, and its lowest 32 atoms are held. The clean slab was relaxed in each semilocal method, also from one random shake, which found nothing lower by over 0.02 eV. No other reconstruction was tried, whatever the real face does.", "method": {"r²SCAN+rVV10": "Plane-wave PAW in the DFT code, with a cutoff of 570 eV (the middle of a smooth one), 3 × 3 k-points centred on Γ, Gaussian smearing of 0.15 eV extrapolated to zero, and a dipole correction. Sites and saddles were run without spin, unless a test of each found a lower magnetic state. Each site and saddle is converged to 0.03 eV/Å on DFT's own forces, and each saddle's DFT curvature along its path is negative or nearly zero, unless a doubt says otherwise. Forces had an SCF tolerance of 1e-6 eV an atom, which is looser than the default. Each energy had the default, and the program's search for lower electronic states.", "PBEsol": "Converged in the same way at its own lattice constant (-0.1%), with a cutoff of 420 eV. Its points began at r²SCAN+rVV10's, and it had no search of its own for other sites or paths.", "RPBE": "Converged in the same way at its own lattice constant (+1.2%), with a cutoff of 420 eV. Its points began at r²SCAN+rVV10's, and it had no search of its own for other sites or paths.", "search": "The learned potential PET-MAD-S v1.6.0 and then PET-OMat-S v1.0.0, corrected to this case's 30 r²SCAN+rVV10 points, proposed the structures. From 6 unlike places it found 2 sites and traced 1 path between sites, and 6 exchanges with one surface atom, of which DFT followed the lowest if it came within about 0.6 eV of the hops. Every energy here is DFT's, but which sites a saddle joins, and the stability of each point in other directions, rest on that corrected potential. An exchange that DFT didn't follow can still end far below the adatom's lowest site.", "left_out": "The energies have no zero-point or thermal part, and no spin–orbit coupling. The cell is neutral, and the surface has no defects but those named."}, "known_errors": ["Against 87 measured barriers on flat faces, mostly of metals, r²SCAN+rVV10's median error is 26% (0.08 eV), more often too high than too low, which misses our mark of 20%. Between cases that share an adatom or a substrate and differ by over 0.1 eV, it has the right order in 169 of 186 pairs, with a mean error of 47% of the mean difference. The measurements have errors too, and those of different laboratories sometimes differ severalfold. On the 67 that all three have, the median errors are 25% in r²SCAN+rVV10, 26% in PBEsol and 19% in RPBE.", "Against 26 measured adsorption energies of metal atoms, nearly all on metals, r²SCAN+rVV10's median error is 26% (0.53 eV; always guessing the measured median gives 15%), and it binds too strongly in 21. That misses our mark of 10%.", "A harder search from other starts, begun on another potential, was made for 24 random cases of this sort. It changed none of 31 barriers by over 0.03 eV, and 2 more had a value in only one of the searches. Rearranged structures are only met by chance, and it met one over 0.1 eV below the usual search's lowest in 1 of those cases. In one its lowest site was 1.6 eV (20%) higher.", "In 15 random cases on flat metals, two more layers with a finer k-mesh and more vacuum changed barriers by a mean of 0.01 eV (2% of their mean size) and at most 0.03 eV, and adsorption energies by a mean of 0.04 eV (1% or less of their mean size) and at most 0.14 eV. In 1 case the larger cell gave no barrier. In one more the two cells' lowest sites were unlike structures, 2.8 eV apart.", "In 11 random cases on flat metals, a wider cell changed barriers by a mean of 0.01 eV (3% of their mean size) and at most 0.07 eV, and adsorption energies by a mean of 0.04 eV (1% of their mean size) and at most 0.11 eV. In one more the two cells' lowest sites were unlike structures, 1.1 eV apart."], "meanings": "An adsorption energy is from the clean slab and the free atom, and is negative where the atom binds. A barrier for hopping is the highest saddle on the lowest route that was found from the adatom's lowest site to a copy of it, less that site's energy. A structure counts as rearranged, and not as a site, if an atom of the slab has left its place, or if the adatom lies over 2 Å below where it would touch the slab from above (by covalent radii).", "energies_eV": {"barrier for hopping, in the easiest direction": {"r²SCAN+rVV10": 0.01, "PBEsol": 0.012, "RPBE": 0.011}, "adsorption energy": {"r²SCAN+rVV10": -2.786, "PBEsol": -2.698, "RPBE": -2.311}}, "agreement_between_methods": ["The barrier for hopping spans 0.002 eV among these 3 methods, or 18% of their mean size.", "The adsorption energy spans 0.475 eV among these 3 methods, or 18% of their mean size.", "They agree on the sign of each energy that more than one of them gives."], "rates_per_second": {"about": "At 25, 100, 250 and 400 °C, for crossing one copy of that saddle from the site that its barrier counts from, by transition-state theory with no tunnelling or recrossing. The prefactors haven't been checked against measurements, and an error of 0.1 eV in a barrier changes a rate 49-fold at 25 °C and 5.6-fold at 400 °C.", "hopping, in the easiest direction": {"prefactor": "6.2e12, 7.8e12, 1.1e13, 1.4e13 (assumed to be kT/h, so these rates may be tenfold off or more)", "note": "The barrier is under 3 kT from 25 °C in r²SCAN+rVV10, PBEsol and RPBE. The motion is then no longer by separate hops, and the rate is only a scale.", "r²SCAN+rVV10": "4.2e12, 5.7e12, 8.7e12, 1.2e13", "PBEsol": "3.9e12, 5.4e12, 8.4e12, 1.1e13", "RPBE": "4.0e12, 5.5e12, 8.5e12, 1.2e13", "fastest_over_slowest": "1.1, 1.1, 1, 1"}}, "routes_in_r²SCAN+rVV10": {"barrier for hopping, in the easiest direction": "Routes of this height span the whole plane. On the corrected potential one of them has 2 moves, of 1.7 and 1.3 Å, and advances by (1.4, -2.4) Å."}, "sites_and_saddles_in_r²SCAN+rVV10": {"lowest site": {"place": "0.2 Å from an hcp hollow (above an atom of the second layer)", "nearest_neighbours_A": "2 Os at 3.06, 1 Os at 3.21", "height_over_the_clean_slab's_outermost_atom_A": 2.66, "most_displaced_atom_of_the_slab": "Os, by 0.02 Å", "adatom's_Bader_charge_e": 0.85, "adatom's_Hirshfeld_moment_muB": 0.0, "change_in_the_work_function_eV": -1.52, "atoms_around_the_adatom_A": "Na 0.00 0.00 0.00; Os 0.18 1.49 -2.67; Os -1.20 -0.90 -2.67; Os 1.55 -0.90 -2.66; Os -2.55 1.47 -2.66; Os 2.91 1.47 -2.66; Os 0.18 -3.25 -2.66"}, "saddle of the hop": {"energy_over_the_lowest_site_eV": 0.01, "place": "a bridge", "nearest_neighbours_A": "1 Os at 3.02, 1 Os at 3.03, 1 Os at 3.49", "height_over_the_clean_slab's_outermost_atom_A": 2.68, "most_displaced_atom_of_the_slab": "Os, by 0.02 Å", "adatom's_Bader_charge_e": 0.85, "adatom's_Hirshfeld_moment_muB": 0.0, "change_in_the_work_function_eV": -1.54, "adatom's_rough_share_of_the_motion_along_the_path": 1.0, "atoms_around_the_adatom_A": "Na 0.00 0.00 0.00; Os 1.37 -0.13 -2.69; Os -1.39 -0.13 -2.69; Os -0.01 2.24 -2.68; Os -0.01 -2.49 -2.68; Os 2.72 2.23 -2.68; Os -2.74 2.23 -2.68"}, "other site 1": {"energy_over_the_lowest_site_eV": 0.001, "place": "an fcc hollow (above no atom of the second layer)", "nearest_neighbours_A": "1 Os at 3.04, 1 Os at 3.14, 1 Os at 3.15", "height_over_the_clean_slab's_outermost_atom_A": 2.67, "most_displaced_atom_of_the_slab": "Os, by 0.02 Å", "adatom's_Bader_charge_e": 0.85, "adatom's_Hirshfeld_moment_muB": 0.0, "change_in_the_work_function_eV": -1.52, "atoms_around_the_adatom_A": "Na 0.00 0.00 0.00; Os 1.25 0.73 -2.67; Os -0.13 -1.66 -2.67; Os -1.51 0.72 -2.67; Os 2.60 -1.64 -2.67; Os -0.13 3.08 -2.67"}}, "clean_surface": {"work_function_eV": {"r²SCAN+rVV10": 5.48, "PBEsol": 5.47, "RPBE": 5.2}, "top_layer's_d_band_centre_from_the_Fermi_level_eV": {"r²SCAN+rVV10": {"Os": -1.7}}}, "free_atom": {"moment_muB": {"r²SCAN+rVV10": 1.0, "PBEsol": 1.0, "RPBE": 1.0}}, "run_times": ["r²SCAN+rVV10 relaxation of a bulk metal in the DFT code (2 atoms): 18 s on 8 vCPUs (AMD EPYC).", "r²SCAN+rVV10 relaxation of a clean slab (64 atoms): 483 s on 16 vCPUs (AMD EPYC).", "search for sites and paths on the learned potential PET-MAD-S v1.6.0 (65 atoms): 258 s on 8 vCPUs (AMD EPYC).", "r²SCAN+rVV10 single points that steer the search in the DFT code, 2 runs (65 atoms): 9 to 22 s each on one H100.", "search for sites and paths on the learned potential PET-OMat-S v1.0.0, corrected to the DFT points so far, 3 runs (65 atoms): 60 to 236 s each on 8 vCPUs (AMD EPYC, Intel Xeon).", "r²SCAN+rVV10 points that settle a minimum, and its search for lower states, in the DFT code, 2 runs (65 atoms): 43 to 52 s each on one H100.", "r²SCAN+rVV10 points that settle a saddle, and its search for lower states, in the DFT code, 3 runs (65 atoms): 53 to 77 s each on one H100.", "r²SCAN+rVV10 single point of a clean slab, with the search for lower states, in the DFT code (64 atoms): 1,715 s on 16 vCPUs (Intel Xeon).", "r²SCAN+rVV10 states of a free atom in the DFT code (1 atoms): 80 s on 8 vCPUs (Intel Xeon).", "r²SCAN+rVV10 single points for the adatom's vibrations in the DFT code, 2 runs (65 atoms): 25 to 26 s each on one H100.", "PBEsol relaxation of a bulk metal in the DFT code (2 atoms): 9 s on 8 vCPUs (AMD EPYC).", "PBEsol relaxation of a clean slab, 2 runs (64 atoms): 23 to 319 s each on 16 vCPUs (AMD EPYC).", "PBEsol single point of a clean slab, with the search for lower states, in the DFT code (64 atoms): 318 s on 16 vCPUs (AMD EPYC).", "PBEsol states of a free atom in the DFT code (1 atoms): 9 s on 8 vCPUs (AMD EPYC).", "PBEsol points that settle a minimum, and its search for lower states, in the DFT code, 2 runs (65 atoms): 27 to 40 s each on one H100.", "PBEsol points that settle a saddle, and its search for lower states, in the DFT code (65 atoms): 30 s on one H100.", "RPBE relaxation of a bulk metal in the DFT code (2 atoms): 9 s on 8 vCPUs (AMD EPYC).", "RPBE relaxation of a clean slab, 2 runs (64 atoms): 32 to 323 s each on 16 vCPUs (AMD EPYC).", "RPBE single point of a clean slab, with the search for lower states, in the DFT code (64 atoms): 361 s on 16 vCPUs (AMD EPYC).", "RPBE states of a free atom in the DFT code (1 atoms): 10 s on 8 vCPUs (AMD EPYC).", "RPBE points that settle a minimum, and its search for lower states, in the DFT code, 2 runs (65 atoms): 29 to 31 s each on one H100.", "RPBE points that settle a saddle, and its search for lower states, in the DFT code (65 atoms): 37 s on one H100."]}